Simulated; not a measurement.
{"formula": "LiTl2CuSe4", "space_group": "I-4", "property": "band gap", "method": {"name": "HSE06, without phonons or spin–orbit coupling, but for the values that name the coupling", "program": "dft", "known_error": "In our tests on 80 compounds of Cu or Ag, HSE06 missed the measured gap by 0.35 eV on average, and was usually too narrow."}, "notes": ["The change that spin–orbit coupling makes to the gap is from HSE06 made self-consistent with it.", "The remaining notes are on the crystal's structure and ground state.", "r²SCAN+rVV10 puts Cu's and Ag's filled d levels too high, so such a compound's gap is typically 0.6 to 1.1 eV too narrow, and can close."], "caution": "Some of these results are doubtful; see the notes after them.", "structure": {"cell": {"a": 5.884, "c": 12}, "sites": [["Li", "2a", 0, 0, 0], ["Tl", "2b", 0, 0, 0.5], ["Tl", "2c", 0, 0.5, 0.25], ["Cu", "2d", 0, 0.5, 0.75], ["Se", "8g", 0.2155, 0.2589, 0.871]], "relaxed_in": "r²SCAN+rVV10", "starting_structure": "a calculated one, made by putting other elements into a structure from the Materials Project or the Crystallography Open Database and relaxing it with the learned potential PET-OMat"}, "values": {"band_gap_eV": 0.59, "gap_type": "direct", "valence_top_at": "Γ", "conduction_bottom_at": "Γ", "least_direct_gap_eV": 0.59, "band_gap_with_spin_orbit_eV": 0.49, "least_direct_gap_with_spin_orbit_eV": 0.49}, "ground_state": {"method": "r²SCAN+rVV10", "program": "dft", "energy_above_hull_meV_per_atom": 9, "band_gap_eV": 0.0, "band_gap_with_spin_orbit_eV": 0.0, "magnetic_order": "none"}, "notes_on_the_results": {"notes": ["The structure was relaxed as a metal's, since r²SCAN+rVV10 leaves it no gap.", "In so narrow a gap the coupling may have inverted the bands, which this calculation doesn't check."]}, "run_times": {"this_property": ["HSE06 single point with band energies, 2 runs (8 atoms, 75 k-points): 18 s (bands at 2 k-points) and 22 s (bands at 3 k-points) on 16 vCPUs (AMD EPYC).", "HSE06 single point (8 atoms, 75 k-points): 13 s on 16 vCPUs (AMD EPYC).", "HSE06+SOC single point (8 atoms, 75 k-points): 1.8 min on 16 vCPUs (AMD EPYC).", "HSE06+SOC single point with band energies (8 atoms, 75 k-points, bands at 3 k-points): 3.9 min on 32 vCPUs (Intel Xeon).", "Together these used 2.8 vCPU-hours."]}}